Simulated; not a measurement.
{"material": "amorphous SiO₂/largely crystalline HfO₂ with an oxide layer of 75% Sm and 25% Zr", "family": "dipole layers between amorphous silica and largely crystalline hafnia", "design": {"dopant": "Zr", "codopant": "Sm", "share": 75}, "added_cations_1e14_per_cm2": {"Sm": 5.44, "Zr": 1.81}, "method": "Learned potentials made this structure. NEP89 quenched the two films, and PET-MAD relaxed them, and then, with every mass set to 25 u, melted the middle of the stack at 5000 K, held it at 3200 K for 4.5 ps, cooled it to 1400 K in 9 ps and then to 100 K, and relaxed it. r²SCAN in our DFT code at 500 eV (PAW, Γ point, dipole correction) then relaxed it for up to 12 steps, towards 0.12 eV/Å. Atoms tagged 0 stayed where the potentials put them, and those tagged 2 moved as one body. The undoped stacks' and crystalline oxides' values were calculated beforehand in our DFT code, with the same PAW files. A threshold shift is the vacuum step of a blank, which is the same stack with a layer of HfO₂, less this stack's. The learned potential is poor for open 4f shells, so it melted Y in place of Sm, and only the DFT relaxation tells the two apart. There Sm is trivalent, with its 4f electrons held in the core, so their levels are left out of the gap.", "check_against_measurements": "This method missed its check: for six elements, differences between mean shifts were 0.32 V off, where 0.25 was allowed and predicting no change gives 0.44. That supports a large change's direction, and not its size. The other quantities are unchecked. No measured shift was compared for Sm. No measured shift was compared for Zr.", "limits": "There is no silicon channel, gate metal or fixed charge, and the layer was put at the interface by hand. The potentials have no explicit long-range electrostatics. PET-MAD's energies favour large dipoles more than r²SCAN's do, so it probably exaggerates differences between layers. The slab's free faces can set its gap. The melt's height is fixed by an assumed volume for each oxide, which the added thickness mostly repeats.", "note": "This is one small glass. Its step scatters from glass to glass by 0.6 to 1.2 V, depending on the layer, so only the mean of many is a prediction. A state's shares are as our DFT code divides it among the atoms, and another division would give other shares.", "caution": "Some of these results are doubtful; see the notes after them.", "zero_of_the_shifts": "The blank only adds HfO₂ to HfO₂, which should shift nothing, yet its vacuum step lies 0.26 ± 0.05 V from that of the stack with no layer, for an unknown cause. So the zero of these shifts is unsure by about that much, and those from the blank were mostly more negative than the measured ones.", "threshold_shift_of_all_cells_V": {"mean": -0.406, "standard_error": 0.067, "cells": 128, "mean_from_the_stack_with_no_layer": -0.142}, "r2SCAN": {"vacuum_step_hafnia_less_silica_eV": -0.283, "slab_gap_eV": 3.804, "highest_filled_state_shares": {"O": 0.95, "Si": 0.0, "Hf": 0.05, "Sm": 0.0, "Zr": 0.0}, "lowest_empty_state_shares": {"O": 0.55, "Si": 0.13, "Hf": 0.03, "Sm": 0.27, "Zr": 0.02}, "threshold_shift_V": -0.264, "largest_force_left_eV_per_angstrom": 0.088, "dopants": {"Sm": {"effective_coordination_number": 5.39, "oxygen_bond_angstrom": 2.329, "share_of_its_oxygens_on_Si": 0.54, "share_of_its_oxygens_on_Hf": 0.39}, "Zr": {"effective_coordination_number": 4.58, "oxygen_bond_angstrom": 2.056, "share_of_its_oxygens_on_Si": 0.36, "share_of_its_oxygens_on_Hf": 0.45}}, "Si_O_Si_bridges": 40, "oxygens_on_one_Si": 16, "O_O_bonds": 0}, "structure_from_the_learned_potentials": {"cell_angstrom": [10.5, 10.5, 29.0], "elements": "O O Si Si O O O O O Si O O O Si Si Si O O Si O Si O O Si O Si O Si O O O O O O O Si Si O Si O Si Si Si O O O Si Si O Si O O O O Si O O Si O O O O O O Si O O O O O Si O Hf O O O O Hf Hf Hf O O O O O Hf O Hf O Hf O O O O Hf Hf O O Hf O O O Hf Hf Hf O O O O Hf O O Hf O O Hf Hf O O O O O O O O Hf O Hf O O O O Hf O O O Hf Hf O Hf O O Hf O O O Sm O O O Sm Sm Sm O Sm O Zr O O Zr O O O O Sm", "tags": "010111000101001111101011001110110110000000100001010000011011101101010011221212221111212121112222121211121222112221121122122111121112122122211212111111111111111111111", "positions_angstrom": [[4.548, 9.423, 6.133], [9.82, 3.599, 9.156], [1.286, 8.733, 8.742], [0.531, 2.599, 9.516], [3.189, 2.008, 14.284], [3.748, 0.336, 10.168], [8.358, 1.677, 8.303], [8.595, 7.397, 7.597], [8.01, 4.345, 7.408], [4.472, 6.192, 10.172], [7.079, 8.586, 5.644], [1.268, 9.588, 10.202], [4.397, 6.359, 8.52], [4.321, 5.8, 7.024], [2.4, 8.686, 14.252], [1.886, 2.095, 13.336], [8.873, 8.68, 9.941], [6.947, 3.678, 12.646], [8.833, 6.102, 11.701], [0.946, 1.65, 8.285], [9.331, 7.359, 9.065], [2.76, 8.645, 8.055], [5.997, 1.416, 9.553], [2.728, 10.339, 18.968], [8.089, 6.135, 5.417], [7.242, 4.876, 6.064], [3.909, 9.016, 13.668], [4.377, 1.676, 9.608], [2.283, 1.066, 17.949], [6.336, 0.711, 5.161], [4.545, 7.63, 10.936], [3.141, 5.432, 10.775], [6.229, 2.314, 7.201], [7.303, 6.206, 12.256], [9.019, 3.538, 16.041], [0.662, 1.818, 6.675], [0.393, 9.435, 6.068], [3.767, 2.085, 8.135], [6.037, 2.273, 5.603], [2.039, 2.406, 6.099], [8.977, 3.139, 7.872], [6.831, 1.205, 8.201], [0.589, 0.223, 11.304], [0.237, 0.528, 5.768], [6.647, 10.227, 7.58], [4.456, 2.57, 5.462], [3.451, 2.866, 6.718], [8.742, 8.933, 11.567], [1.895, 8.942, 5.626], [2.855, 3.852, 10.984], [9.952, 2.892, 6.59], [6.951, 3.549, 5.092], [3.434, 4.455, 7.0], [9.718, 8.455, 5.474], [8.378, 7.651, 6.009], [4.126, 2.911, 10.651], [1.737, 3.542, 9.885], [3.227, 8.516, 6.481], [7.297, 9.056, 12.189], [9.72, 5.125, 12.634], [1.832, 0.674, 12.287], [3.613, 6.975, 6.153], [7.235, 1.942, 15.041], [5.688, 5.193, 10.628], [6.135, 9.835, 6.083], [8.922, 6.114, 10.071], [0.512, 7.299, 8.919], [9.478, 7.552, 12.203], [0.296, 9.447, 7.681], [5.799, 5.492, 6.458], [6.136, 4.97, 12.208], [9.769, 10.114, 11.983], [1.561, 0.05, 22.379], [5.395, 8.804, 21.9], [9.752, 7.071, 15.27], [0.192, 0.053, 23.852], [1.421, 7.183, 20.209], [9.398, 1.799, 23.479], [1.56, 7.05, 22.378], [9.398, 8.798, 23.482], [4.295, 10.362, 19.307], [5.514, 4.547, 15.556], [3.279, 3.53, 16.587], [1.657, 9.699, 15.282], [5.441, 7.052, 23.858], [8.199, 1.8, 16.84], [8.252, 0.049, 23.907], [4.714, 5.042, 19.915], [2.672, 1.8, 22.095], [10.377, 8.718, 19.839], [2.779, 5.147, 19.091], [10.167, 8.99, 17.82], [0.193, 7.052, 23.852], [8.252, 3.55, 23.906], [4.145, 8.798, 23.483], [6.809, 7.05, 22.384], [0.685, 4.059, 17.804], [0.145, 5.305, 21.894], [2.43, 3.142, 18.303], [7.92, 1.8, 22.095], [4.205, 3.061, 19.42], [6.715, 7.001, 20.34], [0.548, 10.438, 16.843], [1.56, 3.55, 22.378], [2.695, 7.076, 18.222], [8.252, 7.049, 23.908], [5.441, 0.051, 23.856], [7.921, 5.301, 22.094], [5.967, 5.307, 18.425], [5.962, 1.823, 19.495], [7.923, 8.799, 22.096], [5.441, 3.551, 23.858], [4.144, 5.299, 23.484], [8.244, 6.012, 17.343], [1.219, 3.349, 20.201], [4.145, 1.798, 23.484], [7.86, 5.582, 19.372], [0.794, 6.455, 17.778], [0.146, 8.804, 21.895], [5.394, 5.304, 21.9], [4.227, 7.244, 19.546], [0.192, 3.551, 23.85], [3.0, 3.55, 23.906], [9.271, 4.2, 19.678], [0.884, 5.025, 14.906], [9.78, 1.908, 19.799], [6.529, 3.756, 20.293], [6.81, 0.049, 22.384], [6.602, 0.021, 20.258], [9.385, 6.899, 19.763], [2.31, 9.068, 18.014], [3.0, 0.049, 23.906], [0.527, 5.296, 19.644], [0.145, 1.804, 21.893], [2.674, 8.8, 22.092], [9.483, 10.48, 20.11], [9.397, 5.299, 23.48], [6.809, 3.55, 22.384], [5.394, 1.805, 21.9], [10.15, 5.215, 16.522], [6.597, 8.362, 17.926], [2.999, 7.049, 23.905], [5.704, 8.734, 19.655], [2.672, 5.3, 22.093], [2.253, 3.498, 12.45], [6.693, 7.523, 15.22], [8.774, 3.064, 13.838], [6.05, 1.717, 17.438], [9.081, 0.061, 16.119], [2.286, 7.119, 14.758], [5.85, 7.789, 13.218], [8.327, 8.399, 16.574], [5.075, 2.375, 15.569], [10.231, 1.535, 17.864], [3.272, 5.097, 15.04], [1.493, 8.419, 12.888], [0.396, 6.678, 13.784], [0.354, 2.207, 13.817], [0.053, 1.593, 10.671], [5.997, 6.143, 16.569], [4.983, 5.642, 13.164], [1.622, 10.29, 20.167], [3.98, 6.532, 16.713], [7.96, 2.019, 18.93], [3.267, 9.315, 11.475]]}, "structure_after_r2SCAN": {"cell_angstrom": [10.5, 10.5, 29.0], "elements": "O O Si Si O O O O O Si O O O Si Si Si O O Si O Si O O Si O Si O Si O O O O O O O Si Si O Si O Si Si Si O O O Si Si O Si O O O O Si O O Si O O O O O O Si O O O O O Si O Hf O O O O Hf Hf Hf O O O O O Hf O Hf O Hf O O O O Hf Hf O O Hf O O O Hf Hf Hf O O O O Hf O O Hf O O Hf Hf O O O O O O O O Hf O Hf O O O O Hf O O O Hf Hf O Hf O O Hf O O O Sm O O O Sm Sm Sm O Sm O Zr O O Zr O O O O Sm", "tags": "010111000101001111101011001110110110000000100001010000011011101101010011221212221111212121112222121211121222112221121122122111121112122122211212111111111111111111111", "positions_angstrom": [[4.548, 9.423, 6.133], [9.816, 3.544, 9.183], [1.286, 8.733, 8.742], [0.545, 2.569, 9.544], [3.55, 1.876, 13.998], [3.833, 0.202, 9.946], [8.358, 1.677, 8.303], [8.595, 7.397, 7.597], [8.01, 4.345, 7.408], [4.682, 6.009, 10.109], [7.079, 8.586, 5.644], [1.332, 9.549, 10.161], [4.397, 6.359, 8.52], [4.321, 5.8, 7.024], [2.75, 8.29, 14.028], [2.171, 1.901, 13.188], [8.949, 8.629, 9.96], [7.21, 3.272, 12.237], [9.066, 5.894, 11.536], [0.946, 1.65, 8.285], [9.355, 7.338, 9.037], [2.76, 8.645, 8.055], [6.037, 1.424, 9.56], [3.361, 9.745, 18.639], [8.089, 6.135, 5.417], [7.242, 4.876, 6.064], [4.205, 8.795, 13.458], [4.415, 1.606, 9.555], [2.881, 0.489, 17.662], [6.336, 0.711, 5.161], [4.932, 7.396, 10.892], [3.31, 5.34, 10.742], [6.229, 2.314, 7.201], [7.543, 5.841, 12.081], [9.463, 3.094, 15.827], [0.662, 1.818, 6.675], [0.393, 9.435, 6.068], [3.767, 2.085, 8.135], [6.037, 2.273, 5.603], [2.039, 2.406, 6.099], [8.977, 3.139, 7.872], [6.831, 1.205, 8.201], [0.741, 0.148, 11.298], [0.237, 0.528, 5.768], [6.647, 10.227, 7.58], [4.456, 2.57, 5.462], [3.451, 2.866, 6.718], [8.96, 8.768, 11.606], [1.895, 8.942, 5.626], [2.928, 3.78, 10.931], [9.952, 2.892, 6.59], [6.951, 3.549, 5.092], [3.434, 4.455, 7.0], [9.718, 8.455, 5.474], [8.378, 7.651, 6.009], [4.149, 2.782, 10.638], [1.752, 3.537, 9.873], [3.227, 8.516, 6.481], [7.537, 8.894, 12.265], [10.051, 4.877, 12.3], [2.1, 0.542, 12.119], [3.613, 6.975, 6.153], [7.79, 1.369, 14.761], [5.873, 4.926, 10.37], [6.135, 9.835, 6.083], [8.994, 6.02, 9.916], [0.512, 7.299, 8.919], [9.685, 7.334, 12.095], [0.296, 9.447, 7.681], [5.799, 5.492, 6.458], [6.401, 4.592, 11.922], [9.993, 9.954, 12.03], [2.249, -0.571, 22.049], [6.084, 8.183, 21.57], [10.224, 6.58, 15.004], [0.88, -0.567, 23.522], [2.068, 6.583, 19.892], [10.086, 1.179, 23.15], [2.248, 6.429, 22.048], [10.086, 8.177, 23.152], [4.924, 9.809, 19.006], [6.172, 3.977, 15.193], [3.943, 3.003, 16.376], [2.065, 9.33, 15.036], [6.129, 6.432, 23.528], [8.76, 1.321, 16.6], [8.94, -0.571, 23.578], [5.315, 4.43, 19.622], [3.361, 1.179, 21.766], [11.009, 8.084, 19.54], [3.382, 4.555, 18.793], [10.793, 8.433, 17.546], [0.881, 6.432, 23.523], [8.94, 2.93, 23.577], [4.833, 8.178, 23.153], [7.497, 6.429, 22.054], [1.312, 3.53, 17.449], [0.833, 4.685, 21.565], [3.023, 2.572, 18.03], [8.609, 1.179, 21.766], [4.804, 2.459, 19.16], [7.362, 6.414, 20.012], [1.064, 9.971, 16.65], [2.248, 2.929, 22.049], [3.315, 6.479, 17.91], [8.94, 6.428, 23.579], [6.129, -0.569, 23.527], [8.609, 4.68, 21.765], [6.558, 4.685, 18.126], [6.556, 1.198, 19.228], [8.611, 8.178, 21.766], [6.129, 2.931, 23.528], [4.833, 4.678, 23.154], [8.822, 5.486, 17.093], [1.839, 2.75, 19.879], [4.834, 1.178, 23.155], [8.458, 4.959, 19.082], [1.397, 5.925, 17.477], [0.834, 8.183, 21.566], [6.083, 4.684, 21.571], [4.833, 6.615, 19.266], [0.88, 2.93, 23.521], [3.688, 2.93, 23.577], [9.898, 3.593, 19.346], [1.314, 4.585, 14.597], [10.367, 1.321, 19.55], [7.167, 3.154, 19.975], [7.498, -0.572, 22.055], [7.244, -0.616, 19.941], [10.022, 6.269, 19.478], [3.012, 8.466, 17.688], [3.688, -0.571, 23.577], [1.145, 4.71, 19.335], [0.833, 1.184, 21.564], [3.362, 8.179, 21.762], [10.147, 9.873, 19.795], [10.085, 4.679, 23.151], [7.497, 2.93, 22.054], [6.082, 1.184, 21.57], [10.693, 4.71, 16.265], [7.048, 7.742, 17.614], [3.688, 6.429, 23.576], [6.271, 8.126, 19.371], [3.361, 4.679, 21.764], [2.372, 3.402, 12.397], [7.2, 6.955, 14.973], [9.07, 2.685, 13.553], [6.647, 1.149, 17.169], [9.632, -0.406, 15.914], [2.743, 6.714, 14.464], [6.094, 7.45, 13.132], [8.845, 7.923, 16.32], [5.6, 1.797, 15.282], [10.818, 1.1, 17.609], [3.732, 4.504, 14.668], [1.804, 8.07, 12.676], [0.825, 6.239, 13.504], [0.679, 1.869, 13.732], [0.145, 1.535, 10.721], [6.564, 5.545, 16.288], [5.237, 5.172, 12.914], [2.283, 9.658, 19.85], [4.554, 5.949, 16.371], [8.544, 1.393, 18.688], [3.499, 9.076, 11.263]]}, "notes_on_the_results": {"known_limit": "Where our DFT code holds a lanthanide's 4f shell in the core, it uses pslibrary's PAW files with an added f projector. That projector was set by agreement with VASP, so a repeat in VASP isn't wholly independent. "}, "run_times": ["melt and quench of 2 cells with the learned potential PET-MAD, 64 runs (165 atoms): 2,221 to 6,675 s each on 4 vCPUs (AMD EPYC, Intel Xeon).", "r²SCAN relaxation in our DFT code, 128 runs (165 atoms): 161 to 1,222 s each on 16 vCPUs (AMD EPYC, Intel Xeon).", "HSE06 single point in our DFT code, 4 runs (165 atoms): 526 to 1,057 s each on 16 vCPUs (AMD EPYC, Intel Xeon)."]}